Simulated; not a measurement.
{"formula": "Rb3UPu2Se6", "space_group": "C2/m", "property": "effective masses", "method": {"name": "r²SCAN+rVV10 without spin–orbit coupling or phonons, as the bare bands' conductivity masses, averaged over each edge's carriers at 300 K", "program": "The DFT code and BoltzTraP2 26.3.1"}, "notes": ["A carrier's mass is the harmonic mean over directions.", "The distance to the next band is the least at one k-point, among the states within 0.1 eV of the edge.", "A density-of-states mass is that of one band with both spins which would hold as many carriers.", "The moments are held in their order, which a real crystal may have lost at 300 K. Another order, even of nearly the same energy, can halve or double a heavy mass.", "Values are capped at 50 mₑ. A heavier mass is only rough, and the interpolation's noise can make it far too light.", "In reality an actinide's 5f bands are much changed by spin–orbit coupling and by correlation, which are left out, so the figures for any edge that is made of them are only a rough guide.", "Coordinates of k are in the reciprocal axes of the conventional cell.", "The remaining notes are on the crystal's structure and ground state.", "A partly filled 5f shell has several states in r²SCAN, and a calculation can end in one that is up to 0.1 eV per atom above the lowest, with another gap and another ranking of the magnetic orders.", "The ground state's moments on uranium and plutonium are the spins alone, without the orbital moments that spin–orbit coupling brings. The real moments on uranium and plutonium, and their order, may be quite different, or they may vanish.", "r²SCAN puts the filled 5f levels of uranium and plutonium too high and the empty ones too low, so the real gap may be much wider than r²SCAN's.", "r²SCAN+rVV10 can choose the wrong magnetic order, or give one to a crystal that really has none."], "caution": "Some of these results are doubtful; see the notes after them.", "values": {"electron_mass_mₑ": 11, "electron_masses_by_direction_mₑ": {"along a": 5.9, "along b": 10, "normal to the ab plane": "over 50"}, "electron_density_of_states_mass_mₑ": 6.9, "effective_density_of_conduction_states_at_300_K_per_cm3": 4.5e+20, "conduction_bottom_at": "zone-boundary point k = (0, 0, 0.5)", "distance_to_the_next_conduction_band_of_its_spin_eV": 0.04, "distance_to_the_conduction_bottom_of_the_other_spin_eV": 0.9, "hole_mass_mₑ": 4.9, "hole_masses_by_direction_mₑ": {"along a": 2.2, "along b": 6.5, "normal to the ab plane": "over 50"}, "hole_density_of_states_mass_mₑ": 7.8, "effective_density_of_valence_states_at_300_K_per_cm3": 5.4e+20, "valence_top_at": "near k = (0.63, 0, −0.35)", "distance_to_the_next_valence_band_of_its_spin_eV": 0.0, "distance_to_the_valence_top_of_the_other_spin_eV": 1.98}, "structure": {"cell": {"a": 7.452, "b": 13.037, "c": 8.259, "beta": 107.68}, "sites": [["Rb", "2a", 0, 0, 0], ["Rb", "4g", 0, 0.3324, 0], ["U", "2d", 0, 0.5, 0.5], ["Pu", "4h", 0, 0.1664, 0.5], ["Se", "4i", 0.235, 0, 0.7006], ["Se", "8j", 0.2325, 0.3342, 0.7]], "relaxed_in": "r²SCAN+rVV10", "starting_structure": "a calculated one from the Alexandria database"}, "ground_state": {"method": "r²SCAN+rVV10", "program": "dft", "energy_above_hull_meV_per_atom": 0, "magnetic_order": "ferromagnetic", "kind_of_order_is_decided_in_this_method": false}, "notes_on_the_results": {"notes": ["Electrons, whose edge lies at the zone-boundary point k = (0, 0, 0.5): 5.87 mₑ along a, 10.2 along b and 460 normal to the ab plane, with a harmonic mean of 11.1. Their density-of-states mass, that of one band with both spins which would hold as many carriers as all their valleys do, is 6.85 mₑ. At the edge's own wavevector, the next band of its spin lies 0.10 eV higher. Among the states within 0.1 eV of the edge, that vertical distance falls to about 0.04 eV. The other spin's edge lies about 0.90 eV higher.", "The valence band comes within 0.02 eV of its top at the zone-boundary point k = (0.5, 0.5, −0.5) too.", "Holes, whose edge lies at a point near k = (0.63, 0, −0.35): 2.19 mₑ along a, 6.51 along b and 450 normal to the ab plane, with a harmonic mean of 4.90. Their band comes within 0.02 eV of that edge at the zone-boundary point k = (0.5, 0.5, −0.5). Their density-of-states mass, that of one band with both spins which would hold as many carriers as all their valleys do, is 7.77 mₑ. At the edge's own wavevector, the next band of its spin lies 0.09 eV lower. Among the states within 0.1 eV of the edge, that vertical distance falls to zero. The other spin's edge lies about 1.98 eV lower.", "HSE06 puts the conduction bottom at zone-boundary point k = (0, 1, 0), so the electrons' masses may differ from these.", "HSE06 puts the valence top at Γ, so the holes' masses may differ from these.", "The gap of these bands, 0.13 eV, is well under HSE06's, 0.90, so their edges may be other states than the real ones, or have other shapes.", "The remaining notes are on the crystal's structure and ground state.", "The magnetic order is undecided, since the states that were compared may fill their orbitals differently.", "The ground state's band edges with spin–orbit coupling were looked for only at likely k-points, since a full search ended in a higher state. So its gap with that may be too wide."], "on_the_method": {"known_error": "We have no test on magnets or on bands as narrow as its electrons' and holes', whose masses depend strongly on the functional, and whose real carriers often hop as small polarons."}}, "run_times": {"this_property": ["r²SCAN+rVV10 single point with band energies, 7 runs (12 atoms, 240 k-points, spin-polarised): from 3.5 min (bands at 55 k-points) to 72 min (bands at 320 k-points) on 16 vCPUs, summing to 3.2 h.", "r²SCAN+rVV10 single point with band energies, with its SCF unconverged, 6 runs (12 atoms, 240 k-points, spin-polarised): from 2.5 min (bands at 297 k-points) to 7.6 min (bands at 1 k-point) on 16 vCPUs, summing to 28 min.", "BoltzTraP2, band interpolation and Boltzmann transport (12 atoms, 8 bands, 576 irreducible k-points): 5 s on 4 vCPUs (AMD EPYC).", "Together these used 58 vCPU-hours."]}}